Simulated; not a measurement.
{"material": "bilayer NaNb₂Se₄", "family": "van der Waals bilayers", "design": {"layer": "NaNb2Se4"}, "method": "The DFT code. r²SCAN+rVV10 with PAW at 500 eV (700 eV for the lattice) and 0.1 eV of Gaussian smearing, on two layers in about 14 Å or more of vacuum. The lattice and atoms are relaxed, and again with the layers pressed up to 1.2 Å closer, and the lower minimum is kept. Then one layer is moved in steps of 0.1 to 0.25 Å, and the planes of atoms are nudged. Band gaps are found on a k-mesh, where any spin–orbit shift is r²SCAN's, and any shift to HSE06 is interpolated from a mesh that may be coarser.", "check_against_measurements": {"summary": "Against the shear modes of few-layer graphene, hBN and 18 stacks of chalcogenides, measured by Raman scattering or pump and probe, the mean shear stiffness was 38% off in a change between two of them, and it met the check's bar only without Bi₂Te₃ (Zhao et al., 2014), which had been set aside beforehand. It was too low in every case, and by 26 to 62% in the tellurides, among them MnBi₂Te₄ (Bartram et al., 2022), the only magnet or ternary, and one crystal's softer direction was threefold off (Froehlicher et al., 2017). Against breathing modes the normal stiffness was too low in 17 of 20 crystals, and most of its error is from Bi₂Te₃ and MnBi₂Te₄, whose measurements others contradict. The gap was 0.15 Å wider on average than 26 bulk crystals' (Crystallography Open Database), or 0.08 Å without the four whose outermost atoms are pnictogens. The work of separation missed its bar, and at 0.19 J/m² off in a change did no better than predicting none.", "properties": {"shear stiffness": {"bar": "met", "least_change_taken_as_resolved": "40%"}, "normal stiffness": {"bar": "missed, with an error in a change of 76% on all 20 crystals, against a bar of 28%, and 104% for predicting no change", "least_change_taken_as_resolved": "80%"}, "gap between the layers": {"bar": "missed, with an error in a change of 0.33 Å, against a bar of 0.15, and 0.64 for predicting no change", "least_change_taken_as_resolved": "0.35 Å"}}, "failed": {"work of separation": "an error in a change of 0.19 J/m², against a bar of 0.10 and 0.19 for predicting no change"}}, "no_result": "The stack has no clear minimum of energy near its relaxed structure.", "run_times": ["r²SCAN+rVV10 relaxation of the lattice in the DFT code, 2 runs (14 atoms): 196 to 233 s each on 16 vCPUs (AMD EPYC).", "r²SCAN+rVV10 relaxation, 3 runs (7 to 14 atoms): 16 to 36 s each on 16 vCPUs (AMD EPYC, Intel Xeon).", "r²SCAN+rVV10 single points, 9 runs (14 atoms): 86 to 1,059 s each on 16 vCPUs (AMD EPYC)."]}